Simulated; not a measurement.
{"formula": "La2CoCuGa", "space_group": "P2_1/m", "property": "magnetic moments under pressure", "method": {"name": "r²SCAN, from cells of slightly less and more volume with the shape and atoms relaxed, at 0 K", "program": "dft", "known_error": "In our tests of r²SCAN on three strongly magnetic metals, the net moment's fall with pressure was within 12% of the measured one in two of them, but three times too small in YFe₂, and in 29 crystals whose d ln m/d ln V was 1 or more, another meta-GGA found no magnetic order in half, and typically differed by a factor of two in the rest."}, "notes": ["The remaining notes are on the crystal's structure and ground state.", "r²SCAN puts the magnetic metals Cr, Fe and Co too low in energy beside many of their compounds, so one that has been made can seem unstable, most of all where that element is among its competing phases.", "r²SCAN can give a metal moments that are too large, or that the real one lacks, and can choose the wrong order."], "structure": {"cell": {"a": 7.951, "b": 4.244, "c": 7.374, "beta": 112.71}, "sites": [["La", "2e", 0.1619, 0.25, 0.379], ["La", "2e", 0.2857, 0.25, 0.9252], ["Co", "2e", 0.9352, 0.25, 0.9439], ["Cu", "2e", 0.5862, 0.25, 0.3474], ["Ga", "2e", 0.5864, 0.25, 0.7087]], "relaxed_in": "r²SCAN", "starting_structure": "a calculated one from the Alexandria database"}, "values": {"log_moment_slope_with_log_volume": 1.18, "hydrostatic_bulk_modulus_GPa": 43.0}, "ground_state": {"method": "r²SCAN", "program": "dft", "energy_above_hull_meV_per_atom": 88, "magnetic_order": "antiferromagnetic"}, "notes_on_the_results": {"notes": ["With 2% less and more volume (steps of 0.02 in ln V), and the shape and atoms relaxed, in the same magnetic order, the pressure changes by +0.84 and −0.88 GPa, which is a bulk modulus of 43.0 GPa. Each 1% of volume changes a by 0.66%, b by 0.13% and c by 0.23%, and the angles too.", "The integral of the spin density's size, which is 0.49 μB per atom, changes by −2.40% when squeezed and by +2.32% when stretched, so d ln m/d ln V is 1.18."]}, "run_times": {"this_property": ["r²SCAN relaxation in a fixed cell, 9 runs (20 atoms, 192 k-points, spin-polarised): from 2.5 min (6 steps) to 7.2 min (5 steps) on 16 vCPUs (Intel Xeon), summing to 41 min."]}}